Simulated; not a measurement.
{"material": "Pd₅B₂ on Si(111)", "family": "metallic compounds on silicon and germanium", "design": {"semiconductor": "Si", "face": "(111)", "contact": "Pd5B2"}, "name": "Pd₅B₂ on Si(111)", "semiconductor": "Si", "semiconductor_face": "(111)", "contact": "Pd5B2", "contact_structure": "relaxed from COD 1525620", "contact_space_group": "C2/c", "spin": "none, so any magnetic order is left out", "terminating_element": null, "segregated_element": null, "method": "Periodic cells of alternating semiconductor and contact, each with two interfaces and its own orientation of the contact, which takes the strain. The learned potential PET-MAD chose each cell's endings and arrangement. Our DFT code then relaxed all but the semiconductor's middle in r²SCAN (PAW, 480 eV). A barrier joins r²SCAN's Fermi level to the bulk's HSE06 band edges through the electrostatic potential in that middle, with spin–orbit coupling in the valence edge. It and the interface energy are means of the cell's two interfaces. The interface energy is against the bulk semiconductor and the strained contact, whose strain energy is the learned potential's, at the chemical potentials given, which are in the middle of any range that is left free, and against the pure element for any added atoms. That with no reservoir has each cell at the potentials that favour it least, of those that the two crystals allow. A relaxation has settled once its forces are under 0.12 eV/Å and the next step promises under 0.03 eV, or once they are under 0.35 eV/Å and two steps have gained under 0.03 eV.", "check_against_measurements": {"summary": "This method failed its comparison with measurements on such contacts. Against published barriers of 12 compound contacts on Si and Ge, half of them sputtered nitrides and most with one reading, it was 0.30 eV off (root mean square). The difference between two contacts was 0.36 eV off, which is worse than the 0.26 eV of predicting none, and had the right sign in only 7 of 18 pairs that differ by 0.2 eV or more. Three of the nitrides, including the worst miss, had an amorphous layer at the interface, which the calculation lacks, but it fails without them too. SiGe and interface energies are unchecked. So these values are this method's, and aren't known to be a real contact's.", "properties": {}}, "notes": ["every interface is clean and at 0 K; the search lets the outer 3 to 4 Å of each crystal mix, which for a reactive metal can take up most or all of the contact, as that may be only 11 Å thick", "the search is short and can miss the lowest arrangement, and the barriers have no image lowering or band bending", "the k-mesh is shifted to leave out the zone's centre, so states at a band's very edge aren't sampled; a negative barrier means that the Fermi level lies in the band, and its size is rough", "VASP supplied the band edges' small steps from the k-mesh to the true extrema, and the spin–orbit shift"], "caution": "Some of these results are doubtful; see the notes after them.", "electron_barrier_eV": 0.64, "hole_barrier_eV": 0.47, "hse06_band_gap_eV": 1.12, "interface_energy_J_per_m2": -0.22, "interface_energy_with_no_reservoir_J_per_m2": 0.06, "values_are": "means over the cells", "cells_without_a_result": 0, "barrier_standard_error_eV": 0.1, "barrier_standard_error_is": "from the 0.14 eV by which such a contact's cells usually scatter", "chemical_potentials_against_the_elements_eV": {"Si": 0.0, "Pd": -0.19, "B": -0.47}, "cells": [{"contact_face": "(001)", "contact_strains_percent": [3.8, -3.4], "area_angstrom2": 64.1, "formula": "B18Pd57Si71", "electron_barrier_eV": 0.63, "hole_barrier_eV": 0.49, "interface_energy_J_per_m2": -0.27, "rough_electron_barriers_at_the_semiconductors_upper_and_lower_faces_from_the_field_in_its_middle_eV": [0.54, 0.72], "depth_of_the_deepest_atom_whose_bonding_differs_from_the_bulks_angstrom": 4.0, "k_mesh": [4, 4, 1], "largest_force_eV_per_angstrom": 0.064, "relaxation_settled": true, "thickest_mixed_layer_angstrom": 2.7, "contact_atoms": 75, "contact_atoms_over_3.6_angstrom_from_the_semiconductors": 38, "structure_from_the_learned_potential": {"lattice_angstrom": [[0.0, 6.662, 0.0], [-9.616, -3.331, 0.0], [0.47, -1.246, 36.91]], "species": ["Pd", "Pd", "Pd", "Pd", "B", "B", "Pd", "Pd", "B", "Si", "Pd", "Pd", "Pd", "Pd", "Pd", "Pd", "Pd", "Si", "Si", "Si", "Si", "Pd", "Pd", "Si", "Si", "Si", "Si", "Si", "Si", "Si", "Si", "Si", "Si", "Si", "Si", "Si", "Si", "Si", "Si", "Si", "Si", "Si", "Si", "Si", "Si", "Si", "Si", "Si", "Si", "Si", "Si", "Si", "Si", "Si", "Si", "Si", "Si", "Si", "Si", "Si", "Si", "Si", "Si", "Si", "Si", "Si", "Si", "Si", "Si", "Si", "Si", "Si", "Si", "Si", "Si", "Si", "Si", "Si", "Si", "Si", "Si", "Si", "Si", "Pd", "Si", "Si", "Si", "Pd", "Si", "Pd", "Pd", "Pd", "Pd", "Si", "Pd", "Si", "Pd", "B", "B", "B", "Pd", "Pd", "Pd", "Pd", "Pd", "Pd", "Pd", "Pd", "Pd", "Pd", "B", "B", "B", "B", "Pd", "Pd", "Pd", "Pd", "Pd", "Pd", "Pd", "Pd", "Pd", "Pd", "B", "B", "B", "B", "Pd", "Pd", "Pd", "Pd", "Pd", "Pd", "Pd", "Pd", "Pd", "Pd", "B", "B", "B", "B", "Pd", "Pd", "Pd", "Pd"], "cartesian_positions_angstrom": [[-8.844, -1.439, -14.452], [-4.107, 3.388, -14.483], [-3.058, -0.775, -14.006], [-7.848, 1.041, -13.857], [-6.087, 2.418, -13.535], [-1.553, 0.691, -13.37], [-1.045, 3.666, -13.368], [-5.68, -1.478, -13.253], [-2.986, 4.116, -12.883], [-7.729, -0.793, -12.398], [-3.057, 1.849, -12.295], [-7.587, 3.343, -12.188], [-5.835, 1.082, -11.866], [-0.26, 1.553, -11.839], [-1.714, 5.803, -11.668], [-3.924, 4.305, -11.067], [-8.735, 0.69, -10.78], [-4.024, 0.019, -10.736], [-1.56, 3.427, -10.737], [-5.855, 3.042, -10.596], [-9.321, 3.002, -10.48], [-6.517, -1.242, -10.396], [-2.006, 1.112, -9.741], [-7.7, 0.045, -8.512], [-1.903, 3.341, -8.311], [-3.869, 0.03, -8.282], [-5.793, 3.335, -8.251], [-9.57, 3.324, -8.168], [-7.678, -2.123, -7.49], [-3.836, 4.446, -7.502], [-5.82, 1.104, -7.484], [-9.579, 1.072, -7.469], [-1.911, 1.124, -7.394], [-7.693, -2.221, -5.104], [-3.846, 4.442, -5.104], [-5.77, 1.11, -5.104], [0.0, 4.442, -5.104], [-1.923, 1.11, -5.104], [-5.77, -1.11, -4.318], [-1.923, 5.552, -4.318], [-3.846, 2.221, -4.318], [-7.693, 2.221, -4.318], [0.0, 2.221, -4.318], [-5.77, -1.11, -1.963], [-1.923, 5.552, -1.963], [-3.846, 2.221, -1.963], [-7.693, 2.221, -1.963], [0.0, 2.221, -1.963], [-3.846, 0.0, -1.178], [0.0, 6.662, -1.178], [-1.923, 3.331, -1.178], [-5.77, 3.331, -1.178], [-7.693, 0.0, -1.178], [-3.846, 0.0, 1.178], [0.0, 6.662, 1.178], [-1.923, 3.331, 1.178], [-5.77, 3.331, 1.178], [-7.693, 0.0, 1.178], [-1.923, 1.11, 1.963], [-7.693, -2.221, 1.963], [0.0, 4.442, 1.963], [-3.846, 4.442, 1.963], [-5.77, 1.11, 1.963], [-1.923, 1.11, 4.318], [-7.693, -2.221, 4.318], [0.0, 4.442, 4.318], [-3.846, 4.442, 4.318], [-5.77, 1.11, 4.318], [0.0, 2.221, 5.104], [-5.77, -1.11, 5.104], [-7.693, 2.221, 5.104], [-1.923, 5.552, 5.104], [-3.846, 2.221, 5.104], [-7.708, 2.242, 7.412], [-1.847, 5.622, 7.448], [-9.606, -1.153, 7.456], [-5.795, -1.139, 7.466], [-3.802, 2.302, 7.566], [-7.723, 0.022, 8.132], [-3.862, -0.084, 8.243], [-1.808, 3.43, 8.25], [-5.856, 3.34, 8.358], [-9.545, 3.318, 8.397], [-4.561, 1.763, 9.837], [-1.101, 4.285, 10.356], [-8.255, 0.417, 10.352], [-3.904, -0.76, 10.497], [-8.964, 2.755, 10.663], [-6.433, 3.339, 10.769], [-7.788, -1.485, 11.657], [-3.09, 3.48, 11.739], [-6.511, 1.035, 11.808], [-1.945, 5.967, 11.903], [-3.741, 1.108, 11.991], [-5.188, -1.56, 12.314], [-0.183, 0.941, 12.391], [-0.305, 3.463, 12.431], [-5.089, 2.794, 12.604], [-6.777, -0.542, 13.412], [-2.01, 4.285, 13.512], [-6.977, 3.236, 13.457], [-2.091, 1.62, 13.583], [-0.156, 5.884, 14.022], [-4.95, 0.94, 14.013], [-3.964, 3.411, 14.436], [-8.757, -1.598, 14.489], [-7.713, 0.842, 14.706], [-2.899, -0.828, 14.731], [-6.034, -1.414, 15.212], [-1.227, 3.59, 15.347], [-8.069, 3.113, 15.351], [-3.246, 1.412, 15.442], [-4.119, 4.811, 16.175], [-8.897, -0.168, 16.198], [-6.135, 2.613, 16.185], [-1.304, 0.933, 16.246], [-4.474, 0.351, 16.748], [-9.236, 2.052, 16.765], [-8.206, -2.158, 17.116], [-3.439, 2.811, 17.096], [-7.206, 0.303, 17.506], [-2.407, 5.258, 17.505], [-5.312, 4.619, 17.997], [-0.464, 2.985, 18.042], [-5.318, 1.945, 18.075], [-0.434, 0.286, 18.108], [-7.092, -1.279, 18.894], [-2.287, 3.642, 18.89], [-7.101, 2.68, 18.959], [-2.25, 1.013, 18.96], [-5.168, 0.344, 19.474], [-0.36, 5.372, 19.522], [-4.152, 2.802, 19.818], [-8.947, -2.146, 19.846], [-7.913, 0.301, 20.28], [-3.123, 5.227, 20.218], [-6.259, -1.963, 20.763], [-1.4, 3.024, 20.796], [-8.299, 2.507, 20.8], [-3.433, 0.71, 20.733], [-4.376, 4.13, 21.612], [-9.087, -0.754, 21.649], [-6.338, 2.122, 21.706], [-1.518, 0.378, 21.732], [-4.665, -0.295, 22.214], [-9.438, 1.517, 22.361]]}, "structure_relaxed_in_r2scan": {"lattice_angstrom": [[0.0, 6.662, 0.0], [-9.616, -3.331, 0.0], [0.447, -1.261, 36.872]], "species": ["Pd", "Pd", "Pd", "Pd", "B", "B", "Pd", "Pd", "B", "Si", "Pd", "Pd", "Pd", "Pd", "Pd", "Pd", "Pd", "Si", "Si", "Si", "Si", "Pd", "Pd", "Si", "Si", "Si", "Si", "Si", "Si", "Si", "Si", "Si", "Si", "Si", "Si", "Si", "Si", "Si", "Si", "Si", "Si", "Si", "Si", "Si", "Si", "Si", "Si", "Si", "Si", "Si", "Si", "Si", "Si", "Si", "Si", "Si", "Si", "Si", "Si", "Si", "Si", "Si", "Si", "Si", "Si", "Si", "Si", "Si", "Si", "Si", "Si", "Si", "Si", "Si", "Si", "Si", "Si", "Si", "Si", "Si", "Si", "Si", "Si", "Pd", "Si", "Si", "Si", "Pd", "Si", "Pd", "Pd", "Pd", "Pd", "Si", "Pd", "Si", "Pd", "B", "B", "B", "Pd", "Pd", "Pd", "Pd", "Pd", "Pd", "Pd", "Pd", "Pd", "Pd", "B", "B", "B", "B", "Pd", "Pd", "Pd", "Pd", "Pd", "Pd", "Pd", "Pd", "Pd", "Pd", "B", "B", "B", "B", "Pd", "Pd", "Pd", "Pd", "Pd", "Pd", "Pd", "Pd", "Pd", "Pd", "B", "B", "B", "B", "Pd", "Pd", "Pd", "Pd"], "cartesian_positions_angstrom": [[-8.803, -1.451, -14.445], [-4.102, 3.398, -14.434], [-3.056, -0.757, -13.97], [-7.825, 1.055, -13.87], [-6.063, 2.454, -13.531], [-1.529, 0.671, -13.352], [-0.973, 3.666, -13.364], [-5.693, -1.426, -13.272], [-2.902, 4.108, -12.861], [-7.744, -0.76, -12.394], [-3.031, 1.816, -12.313], [-7.598, 3.362, -12.212], [-5.789, 1.135, -11.864], [-0.267, 1.56, -11.817], [-1.657, 5.749, -11.64], [-3.975, 4.317, -11.124], [-8.802, 0.714, -10.811], [-4.032, 0.005, -10.703], [-1.626, 3.406, -10.728], [-5.914, 3.08, -10.578], [-9.287, 3.041, -10.454], [-6.528, -1.186, -10.41], [-2.05, 1.132, -9.734], [-7.707, 0.03, -8.515], [-1.909, 3.341, -8.292], [-3.875, 0.015, -8.259], [-5.802, 3.311, -8.221], [-9.565, 3.323, -8.146], [-7.678, -2.132, -7.478], [-3.843, 4.432, -7.506], [-5.83, 1.08, -7.485], [-9.575, 1.061, -7.478], [-1.918, 1.116, -7.387], [-7.693, -2.221, -5.104], [-3.846, 4.442, -5.104], [-5.77, 1.11, -5.104], [0.0, 4.442, -5.104], [-1.923, 1.11, -5.104], [-5.77, -1.11, -4.318], [-1.923, 5.552, -4.318], [-3.846, 2.221, -4.318], [-7.693, 2.221, -4.318], [0.0, 2.221, -4.318], [-5.77, -1.11, -1.963], [-1.923, 5.552, -1.963], [-3.846, 2.221, -1.963], [-7.693, 2.221, -1.963], [0.0, 2.221, -1.963], [-3.846, 0.0, -1.178], [0.0, 6.662, -1.178], [-1.923, 3.331, -1.178], [-5.77, 3.331, -1.178], [-7.693, 0.0, -1.178], [-3.846, 0.0, 1.178], [0.0, 6.662, 1.178], [-1.923, 3.331, 1.178], [-5.77, 3.331, 1.178], [-7.693, 0.0, 1.178], [-1.923, 1.11, 1.963], [-7.693, -2.221, 1.963], [0.0, 4.442, 1.963], [-3.846, 4.442, 1.963], [-5.77, 1.11, 1.963], [-1.923, 1.11, 4.318], [-7.693, -2.221, 4.318], [0.0, 4.442, 4.318], [-3.846, 4.442, 4.318], [-5.77, 1.11, 4.318], [0.0, 2.221, 5.104], [-5.77, -1.11, 5.104], [-7.693, 2.221, 5.104], [-1.923, 5.552, 5.104], [-3.846, 2.221, 5.104], [-7.71, 2.246, 7.423], [-1.841, 5.633, 7.441], [-9.601, -1.144, 7.456], [-5.785, -1.135, 7.468], [-3.796, 2.313, 7.555], [-7.715, 0.021, 8.146], [-3.85, -0.074, 8.233], [-1.812, 3.436, 8.237], [-5.854, 3.339, 8.349], [-9.551, 3.332, 8.387], [-4.58, 1.751, 9.814], [-1.111, 4.292, 10.344], [-8.298, 0.403, 10.357], [-3.867, -0.768, 10.476], [-8.973, 2.762, 10.666], [-6.461, 3.35, 10.751], [-7.805, -1.472, 11.676], [-3.119, 3.457, 11.707], [-6.568, 1.067, 11.825], [-1.98, 5.936, 11.958], [-3.773, 1.083, 11.992], [-5.196, -1.568, 12.248], [-0.199, 0.93, 12.398], [-0.327, 3.492, 12.434], [-5.095, 2.78, 12.572], [-6.742, -0.541, 13.44], [-2.048, 4.26, 13.53], [-6.952, 3.261, 13.482], [-2.102, 1.638, 13.572], [-0.107, 5.874, 14.035], [-4.938, 0.918, 14.026], [-3.968, 3.435, 14.423], [-8.749, -1.585, 14.472], [-7.672, 0.843, 14.737], [-2.84, -0.819, 14.765], [-6.029, -1.415, 15.249], [-1.214, 3.591, 15.357], [-8.051, 3.129, 15.358], [-3.222, 1.413, 15.447], [-4.119, 4.83, 16.183], [-8.896, -0.152, 16.204], [-6.133, 2.636, 16.2], [-1.281, 0.961, 16.243], [-4.454, 0.364, 16.751], [-9.234, 2.07, 16.766], [-8.209, -2.136, 17.114], [-3.434, 2.83, 17.086], [-7.192, 0.31, 17.499], [-2.393, 5.265, 17.503], [-5.304, 4.635, 18.008], [-0.45, 3.006, 18.056], [-5.322, 1.935, 18.066], [-0.444, 0.281, 18.096], [-7.092, -1.28, 18.893], [-2.29, 3.633, 18.883], [-7.108, 2.676, 18.942], [-2.252, 1.014, 18.95], [-5.162, 0.341, 19.461], [-0.371, 5.371, 19.516], [-4.152, 2.795, 19.797], [-8.95, -2.166, 19.833], [-7.928, 0.283, 20.25], [-3.116, 5.217, 20.21], [-6.249, -1.973, 20.747], [-1.419, 3.022, 20.79], [-8.296, 2.481, 20.782], [-3.432, 0.717, 20.732], [-4.369, 4.1, 21.598], [-9.1, -0.778, 21.628], [-6.338, 2.105, 21.653], [-1.52, 0.377, 21.699], [-4.683, -0.291, 22.174], [-9.462, 1.499, 22.322]]}}, {"contact_face": "(001)", "contact_strains_percent": [3.8, -3.4], "area_angstrom2": 64.1, "formula": "B16Pd51Si86", "electron_barrier_eV": 0.66, "hole_barrier_eV": 0.46, "interface_energy_J_per_m2": -0.17, "k_mesh": [4, 4, 1], "largest_force_eV_per_angstrom": 0.061, "relaxation_settled": true, "thickest_mixed_layer_angstrom": 2.9, "contact_atoms": 67, "contact_atoms_over_3.6_angstrom_from_the_semiconductors": 35, "structure_from_the_learned_potential": {"lattice_angstrom": [[0.0, 6.662, 0.0], [-9.616, -3.331, 0.0], [-0.751, -1.906, 40.023]], "species": ["Pd", "B", "B", "Pd", "B", "Pd", "B", "Pd", "Pd", "Pd", "Pd", "Pd", "Si", "Pd", "Pd", "Si", "Si", "Pd", "Pd", "Si", "Si", "Pd", "Si", "Pd", "Si", "Si", "Si", "Si", "Si", "Si", "Si", "Si", "Si", "Si", "Si", "Si", "Si", "Si", "Si", "Si", "Si", "Si", "Si", "Si", "Si", "Si", "Si", "Si", "Si", "Si", "Si", "Si", "Si", "Si", "Si", "Si", "Si", "Si", "Si", "Si", "Si", "Si", "Si", "Si", "Si", "Si", "Si", "Si", "Si", "Si", "Si", "Si", "Si", "Si", "Si", "Si", "Si", "Si", "Si", "Si", "Si", "Si", "Si", "Si", "Si", "Si", "Si", "Si", "Si", "Si", "Si", "Si", "Si", "Si", "Si", "Si", "Si", "Si", "Pd", "Si", "Pd", "Si", "Si", "Si", "Si", "Pd", "Pd", "Pd", "Pd", "Pd", "Pd", "Pd", "Si", "B", "Pd", "B", "Pd", "B", "Pd", "Pd", "B", "Pd", "Pd", "Pd", "Pd", "Pd", "Pd", "B", "B", "B", "B", "Pd", "Pd", "Pd", "Pd", "Pd", "Pd", "Pd", "Pd", "Pd", "Pd", "B", "B", "B", "B", "Pd", "Pd", "Pd", "Pd", "Pd", "Pd", "Pd", "Pd"], "cartesian_positions_angstrom": [[-0.943, 0.331, -15.813], [-8.486, -0.713, -15.754], [-3.568, 4.14, -15.796], [-5.565, 1.869, -15.704], [-7.393, 2.57, -15.011], [-5.511, 4.608, -14.971], [-3.004, 0.728, -14.951], [-0.715, 3.12, -14.72], [-2.634, 5.343, -14.245], [-8.378, -2.321, -14.17], [-7.502, 0.406, -14.105], [-3.391, 2.621, -14.018], [-1.249, 1.088, -13.579], [-4.704, 0.243, -13.153], [-6.228, 2.694, -13.061], [-6.441, -1.428, -12.918], [-2.009, 3.889, -12.474], [-0.559, 5.806, -12.333], [-9.531, -0.498, -11.942], [-7.962, 1.525, -11.918], [-4.067, 2.236, -11.75], [-7.897, -2.675, -11.349], [-5.106, -0.739, -10.886], [-3.018, 0.347, -10.745], [-5.602, 3.628, -10.618], [-0.539, 0.618, -10.476], [-1.932, 2.607, -10.45], [-7.417, -0.274, -10.461], [-3.807, -0.02, -8.436], [-5.77, 3.305, -8.272], [-1.956, 3.296, -8.214], [-0.033, 0.066, -8.227], [-7.693, -0.01, -8.172], [-0.024, 4.461, -7.505], [-5.72, 1.077, -7.496], [-3.865, 4.464, -7.49], [-7.684, -2.238, -7.443], [-1.969, 1.088, -7.406], [-7.693, -2.221, -5.104], [-3.846, 4.442, -5.104], [-5.77, 1.11, -5.104], [0.0, 4.442, -5.104], [-1.923, 1.11, -5.104], [-5.77, -1.11, -4.318], [-1.923, 5.552, -4.318], [-3.846, 2.221, -4.318], [-7.693, 2.221, -4.318], [0.0, 2.221, -4.318], [-5.77, -1.11, -1.963], [-1.923, 5.552, -1.963], [-3.846, 2.221, -1.963], [-7.693, 2.221, -1.963], [0.0, 2.221, -1.963], [-3.846, 0.0, -1.178], [0.0, 6.662, -1.178], [-1.923, 3.331, -1.178], [-5.77, 3.331, -1.178], [-7.693, 0.0, -1.178], [-3.846, 0.0, 1.178], [0.0, 6.662, 1.178], [-1.923, 3.331, 1.178], [-5.77, 3.331, 1.178], [-7.693, 0.0, 1.178], [-1.923, 1.11, 1.963], [-7.693, -2.221, 1.963], [0.0, 4.442, 1.963], [-3.846, 4.442, 1.963], [-5.77, 1.11, 1.963], [-1.923, 1.11, 4.318], [-7.693, -2.221, 4.318], [0.0, 4.442, 4.318], [-3.846, 4.442, 4.318], [-5.77, 1.11, 4.318], [0.0, 2.221, 5.104], [-5.77, -1.11, 5.104], [-7.693, 2.221, 5.104], [-1.923, 5.552, 5.104], [-3.846, 2.221, 5.104], [-3.87, 2.216, 7.456], [-7.691, 2.203, 7.457], [-9.605, -1.104, 7.462], [-1.934, 5.576, 7.465], [-5.781, -1.119, 7.475], [-1.94, 3.339, 8.175], [-9.598, 3.329, 8.235], [-5.786, 3.319, 8.268], [-3.871, 0.006, 8.281], [-7.688, -0.001, 8.296], [-1.954, 3.387, 10.5], [-9.581, 3.336, 10.587], [-5.816, 3.306, 10.636], [-3.924, 0.046, 10.673], [-7.718, 0.033, 10.682], [-1.89, 1.16, 11.251], [-3.876, 4.433, 11.357], [-0.069, 4.454, 11.41], [-7.695, -2.204, 11.448], [-5.828, 1.138, 11.587], [-2.678, -0.36, 13.058], [-1.611, 1.89, 13.516], [-9.478, 0.221, 13.582], [-3.98, 4.175, 13.688], [-7.617, -2.326, 13.811], [-5.845, 1.245, 14.05], [-0.601, 5.79, 14.162], [-3.612, 1.974, 14.712], [-9.566, -2.061, 15.1], [-7.961, 2.176, 15.031], [-5.761, 3.717, 15.148], [-7.135, -0.47, 15.26], [-4.379, -0.6, 15.228], [-2.128, 4.33, 15.228], [-9.353, 0.324, 16.03], [-2.785, 0.435, 16.142], [-5.57, 1.354, 16.804], [-5.757, -1.2, 16.804], [-1.053, -0.437, 16.91], [-1.548, 3.74, 17.146], [-7.742, -2.471, 17.156], [-2.854, 2.116, 17.394], [-6.762, 2.63, 17.799], [-3.798, -0.405, 17.952], [-8.508, 1.492, 17.975], [-0.172, 2.343, 18.099], [-5.013, 3.852, 18.065], [-1.785, 4.51, 18.961], [-6.541, -0.471, 18.678], [-9.474, 3.421, 18.697], [-4.479, 1.494, 18.797], [-3.773, 4.872, 19.722], [-8.502, -0.05, 19.636], [-1.694, 0.538, 19.663], [-6.406, 2.062, 19.745], [-3.459, 2.707, 20.188], [-8.185, -2.258, 20.034], [-9.171, 1.996, 20.576], [-4.36, 0.212, 20.602], [-0.583, 2.834, 20.956], [-5.522, 4.478, 20.948], [-2.521, 5.109, 21.556], [-7.383, 0.098, 21.495], [-2.551, 1.163, 21.562], [-7.338, 2.947, 21.547], [-0.634, 4.46, 22.309], [-5.553, -0.553, 22.352], [-0.754, 0.461, 22.454], [-5.589, 2.024, 22.422], [-2.627, 2.718, 22.97], [-7.539, -2.191, 22.998], [-3.68, 0.283, 23.352], [-8.458, 1.992, 23.268], [-9.515, -0.385, 23.766], [-4.717, 4.447, 23.607]]}, "structure_relaxed_in_r2scan": {"lattice_angstrom": [[0.0, 6.662, 0.0], [-9.616, -3.331, 0.0], [-0.733, -1.92, 39.997]], "species": ["Pd", "B", "B", "Pd", "B", "Pd", "B", "Pd", "Pd", "Pd", "Pd", "Pd", "Si", "Pd", "Pd", "Si", "Si", "Pd", "Pd", "Si", "Si", "Pd", "Si", "Pd", "Si", "Si", "Si", "Si", "Si", "Si", "Si", "Si", "Si", "Si", "Si", "Si", "Si", "Si", "Si", "Si", "Si", "Si", "Si", "Si", "Si", "Si", "Si", "Si", "Si", "Si", "Si", "Si", "Si", "Si", "Si", "Si", "Si", "Si", "Si", "Si", "Si", "Si", "Si", "Si", "Si", "Si", "Si", "Si", "Si", "Si", "Si", "Si", "Si", "Si", "Si", "Si", "Si", "Si", "Si", "Si", "Si", "Si", "Si", "Si", "Si", "Si", "Si", "Si", "Si", "Si", "Si", "Si", "Si", "Si", "Si", "Si", "Si", "Si", "Pd", "Si", "Pd", "Si", "Si", "Si", "Si", "Pd", "Pd", "Pd", "Pd", "Pd", "Pd", "Pd", "Si", "B", "Pd", "B", "Pd", "B", "Pd", "Pd", "B", "Pd", "Pd", "Pd", "Pd", "Pd", "Pd", "B", "B", "B", "B", "Pd", "Pd", "Pd", "Pd", "Pd", "Pd", "Pd", "Pd", "Pd", "Pd", "B", "B", "B", "B", "Pd", "Pd", "Pd", "Pd", "Pd", "Pd", "Pd", "Pd"], "cartesian_positions_angstrom": [[-0.948, 0.354, -15.808], [-8.474, -0.72, -15.758], [-3.606, 4.194, -15.765], [-5.598, 1.885, -15.706], [-7.423, 2.575, -14.993], [-5.561, 4.658, -14.962], [-2.99, 0.742, -14.908], [-0.678, 3.143, -14.704], [-2.599, 5.358, -14.236], [-8.385, -2.3, -14.161], [-7.479, 0.421, -14.118], [-3.398, 2.648, -14.009], [-1.216, 1.106, -13.567], [-4.689, 0.284, -13.115], [-6.219, 2.73, -13.07], [-6.452, -1.403, -12.874], [-1.965, 3.859, -12.485], [-0.523, 5.784, -12.371], [-9.516, -0.552, -11.895], [-7.926, 1.504, -11.939], [-4.031, 2.247, -11.737], [-7.88, -2.699, -11.312], [-5.096, -0.733, -10.864], [-3.009, 0.315, -10.727], [-5.564, 3.637, -10.614], [-0.546, 0.597, -10.498], [-1.932, 2.604, -10.447], [-7.408, -0.279, -10.461], [-3.818, -0.024, -8.407], [-5.781, 3.311, -8.267], [-1.962, 3.298, -8.21], [-0.04, 0.057, -8.233], [-7.698, -0.015, -8.174], [-0.028, 4.454, -7.504], [-5.728, 1.076, -7.496], [-3.871, 4.457, -7.483], [-7.697, -2.241, -7.444], [-1.973, 1.088, -7.41], [-7.693, -2.221, -5.104], [-3.846, 4.442, -5.104], [-5.77, 1.11, -5.104], [0.0, 4.442, -5.104], [-1.923, 1.11, -5.104], [-5.77, -1.11, -4.318], [-1.923, 5.552, -4.318], [-3.846, 2.221, -4.318], [-7.693, 2.221, -4.318], [0.0, 2.221, -4.318], [-5.77, -1.11, -1.963], [-1.923, 5.552, -1.963], [-3.846, 2.221, -1.963], [-7.693, 2.221, -1.963], [0.0, 2.221, -1.963], [-3.846, 0.0, -1.178], [0.0, 6.662, -1.178], [-1.923, 3.331, -1.178], [-5.77, 3.331, -1.178], [-7.693, 0.0, -1.178], [-3.846, 0.0, 1.178], [0.0, 6.662, 1.178], [-1.923, 3.331, 1.178], [-5.77, 3.331, 1.178], [-7.693, 0.0, 1.178], [-1.923, 1.11, 1.963], [-7.693, -2.221, 1.963], [0.0, 4.442, 1.963], [-3.846, 4.442, 1.963], [-5.77, 1.11, 1.963], [-1.923, 1.11, 4.318], [-7.693, -2.221, 4.318], [0.0, 4.442, 4.318], [-3.846, 4.442, 4.318], [-5.77, 1.11, 4.318], [0.0, 2.221, 5.104], [-5.77, -1.11, 5.104], [-7.693, 2.221, 5.104], [-1.923, 5.552, 5.104], [-3.846, 2.221, 5.104], [-3.868, 2.216, 7.454], [-7.688, 2.204, 7.457], [-9.604, -1.102, 7.466], [-1.933, 5.575, 7.468], [-5.779, -1.116, 7.474], [-1.94, 3.335, 8.181], [-9.594, 3.328, 8.229], [-5.782, 3.318, 8.261], [-3.87, 0.006, 8.275], [-7.684, -0.001, 8.294], [-1.958, 3.382, 10.512], [-9.572, 3.335, 10.582], [-5.804, 3.314, 10.628], [-3.922, 0.056, 10.66], [-7.705, 0.04, 10.686], [-1.886, 1.144, 11.24], [-3.87, 4.448, 11.356], [-0.067, 4.454, 11.387], [-7.679, -2.202, 11.439], [-5.815, 1.148, 11.599], [-2.648, -0.348, 13.082], [-1.583, 1.894, 13.506], [-9.454, 0.221, 13.567], [-3.983, 4.214, 13.68], [-7.573, -2.377, 13.796], [-5.854, 1.251, 14.04], [-0.551, 5.777, 14.122], [-3.603, 2.011, 14.699], [-9.521, -2.08, 15.054], [-7.945, 2.174, 15.038], [-5.727, 3.742, 15.193], [-7.148, -0.483, 15.264], [-4.386, -0.571, 15.221], [-2.115, 4.362, 15.198], [-9.349, 0.329, 16.019], [-2.812, 0.486, 16.136], [-5.558, 1.364, 16.803], [-5.749, -1.213, 16.812], [-1.093, -0.393, 16.911], [-1.543, 3.734, 17.095], [-7.768, -2.468, 17.155], [-2.86, 2.11, 17.437], [-6.785, 2.612, 17.774], [-3.822, -0.416, 17.957], [-8.529, 1.518, 17.971], [-0.183, 2.37, 18.11], [-5.029, 3.834, 18.096], [-1.834, 4.497, 18.932], [-6.546, -0.5, 18.694], [-9.451, 3.463, 18.633], [-4.482, 1.478, 18.799], [-3.791, 4.826, 19.72], [-8.501, -0.053, 19.629], [-1.675, 0.507, 19.667], [-6.405, 2.052, 19.735], [-3.463, 2.678, 20.216], [-8.207, -2.268, 20.055], [-9.184, 1.975, 20.57], [-4.351, 0.184, 20.603], [-0.603, 2.828, 20.949], [-5.511, 4.455, 20.972], [-2.537, 5.076, 21.548], [-7.39, 0.087, 21.489], [-2.54, 1.174, 21.531], [-7.36, 2.926, 21.515], [-0.634, 4.457, 22.293], [-5.546, -0.537, 22.346], [-0.748, 0.464, 22.436], [-5.599, 2.026, 22.431], [-2.628, 2.703, 22.981], [-7.544, -2.193, 22.971], [-3.693, 0.281, 23.339], [-8.466, 1.994, 23.247], [-9.517, -0.385, 23.738], [-4.709, 4.452, 23.62]]}}], "notes_on_the_results": {"notes": ["in all of its cells the two crystals have mixed, so the interface isn't abrupt: the barrier there is that of the mixed layer found, and not of the contact's own crystal and face, and the interface energy includes the heat of that reaction, as far as this thin cell and short search let it go", "the search could add or remove atoms at the chemical potentials given, as if from a reservoir, and the interface energy includes what that gained; had the two crystals been their only source, with pure elements left over, the same cells would give 0.06 J/m², or less if those elements reacted in turn"]}, "run_times": ["structure search with the learned potential PET-MAD, 3 runs (146 to 241 atoms): 765 to 1,147 s each on 16 vCPUs (AMD EPYC, Intel Xeon).", "r²SCAN relaxation in our DFT code, 2 runs (146 to 153 atoms): 95 to 138 s each on 16 vCPUs (AMD EPYC).", "r²SCAN single point in our DFT code (146 atoms): 655 s on 16 vCPUs (Intel Xeon).", "r²SCAN single point in our DFT code (153 atoms): 215 s on 16 vCPUs (Intel Xeon)."]}